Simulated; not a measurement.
{"molecule": "AlCl3(NH3)", "what": "The cross section and rate for the ionisation of amminetrichloroaluminium by electrons, with its polarisability, in the gas", "formula": "H3AlCl3N", "ligands": {"NH3": "ammine"}, "about": "Each species is calculated as one molecule in vacuum, in its lowest form found. Molecules are chosen to fill series, and some have never been made.", "series": ["The ions of MCl3(NH3), in the gas", "The ions of Al(NH3)X3, in the gas", "The ions of AlCl3L (L neutral), in the gas", "The ions of AlClₙ(NH3), in the gas"], "method": {"structure": "The lowest form found of the neutral, a singlet, from starts that the learned potential OrbMol-v2 proposed. It was relaxed in ωB97X-D3(BJ), in PySCF.", "cross_section": "The binary-encounter-Bethe (BEB) model of Kim and Rudd (Phys. Rev. A 50, 3954), a formula with no fitted constant, on the binding and kinetic energies of Hartree–Fock orbitals from PySCF 2.15.1. Those are in def2-TZVP. The level with the largest share (95%) of the orbital that ωB97X-D3(BJ)'s ion lacks is moved to ωB97M-V's vertical ionisation energy, as is any that lies above that, and the others keep Hartree–Fock's energies, which are often too deep. The rates depend strongly on those levels, so they're rougher than the peak. It's the total over all the ions that a collision gives, but leaves out excitation followed by autoionisation. Orbitals of like energies are listed together. Atoms beyond Ne have that basis uncontracted, and SBKJC core potentials, after Huo and Kim (Chem. Phys. Lett. 319, 576). Ionisation from those cores is left out.", "on_G₀W₀'s_levels": "The same sum, on ωB97X-D3(BJ)'s orbitals in that basis, with their binding energies from PySCF's G₀W₀ (density-fitted, by analytic continuation), and with no level moved. Each estimates a band of the photoelectron spectrum, without spin–orbit coupling, though beyond about 20 eV a real band often breaks up into satellites. Levels that DFT puts deeper than 40 eV only keep DFT's energies, and are marked so. A level's make-up is Löwdin's, in the free atoms' orbitals.", "dipole_and_polarisability": "ωB97M-V without its VV10 term, in PySCF, with all electrons in x2c-TZVPPall and diffuse functions. The polarisability is the electronic part alone, from the dipole in small static fields."}, "checks_against_measurements": ["On 13 measured peak cross sections of main-group molecules (etchants, CO2 and halides of Si, Ga, Ge and Sn), BEB on Hartree–Fock's levels is off by a mean of 1.54 Å² (20.6%), and it misses the limits that were set beforehand (20% in values, 50% in their differences, and 85% of those with the right sign). Its mean signed error is -9.8%, and its largest is 3.71 Å². Its differences between related molecules are 38% off, and 10 of the 11 that are clearly not zero have the right sign. On those 13, BEB on G₀W₀'s levels is off by 22.7%, and misses the limits too. On 7 more (alcohols, oxides of nitrogen and C2H2), which are too few to judge, the two are off by 12.5% and 20.6%, or 16.1% and 19.5% with a rough value for SiMe4.", "The rates, and the cross sections away from the peak, aren't checked.", "On 240 measured photoelectron bands up to 20 eV, of 50 small closed-shell molecules with no metal (matched in order), G₀W₀ is off by a mean of 0.24 eV (1.6%) and at most 1.0 eV, which passes the limit of 3% that was set beforehand. On 58 measured first bands of closed shells, many with heavy atoms, G₀W₀ is off by a mean of 0.15 eV (1.3%) and at most 0.5 eV, which passes the limit of 3% that was set beforehand. Radicals' aren't checked.", "On 16 measured polarisabilities (of hydrides, halides, three metallocenes and OsO4), ωB97M-V is off by a mean of 0.31 Å³ (3.6%), which passes the limit of 6% that was set beforehand, as do its trends. It had no case like this one, so this counts as unchecked."], "vertical_ionisation_energy_eV": {"ωB97M-V": 10.97, "PBE0-D3(BJ)": 10.48, "r²SCAN-D4": 10.21, "B2GP-PLYP-D3(BJ)": 10.85, "CCSD(T)": 11.18}, "Hartree–Fock_orbitals_[binding_eV,kinetic_eV,electrons]": [[11.8, 24.0, 2, "moved to the ionisation energy"], [12.2, 23.1, 4], [12.5, 23.0, 6], [13.8, 21.9, 4], [15.0, 24.8, 2], [17.8, 31.8, 2], [20.5, 36.4, 4], [29.0, 14.3, 6], [34.7, 49.2, 2], [426.3, 601.8, 2]], "BEB_cross_section_Å²": {"12 eV": 0.127, "15 eV": 1.89, "20 eV": 5.44, "30 eV": 10.2, "50 eV": 14.0, "70 eV": 14.6, "100 eV": 14.0, "200 eV": 10.9, "500 eV": 6.23, "1000 eV": 3.74}, "its_peak": {"eV": 70, "Å²": 14.6}, "BEB_rate_coefficient_for_Maxwellian_electrons_m³_per_s": {"kT = 2 eV": {"value": 2.4e-16, "with_the_methods'_highest_and_lowest_ionisation_energies": [2.3e-16, 2.9e-16]}, "kT = 3 eV": {"value": 2.5e-15, "with_the_methods'_highest_and_lowest_ionisation_energies": [2.4e-15, 2.7e-15]}, "kT = 5 eV": {"value": 1.8e-14, "with_the_methods'_highest_and_lowest_ionisation_energies": [1.8e-14, 1.9e-14]}, "kT = 10 eV": {"value": 1e-13, "with_the_methods'_highest_and_lowest_ionisation_energies": [1e-13, 1e-13]}}, "on_G₀W₀'s_levels": {"G₀W₀_levels_[binding_eV,kinetic_eV,electrons,make-up]": [[11.2, 24.3, 2, "100% Cl 3p"], [11.6, 23.4, 4, "98% Cl 3p"], [11.9, 22.6, 4, "98% Cl 3p"], [11.9, 24.9, 2, "85% Cl 3p"], [13.1, 21.9, 4, "88% Cl 3p"], [14.1, 26.0, 2, "62% Cl 3p, 20% N 2p"], [16.6, 30.3, 2, "58% N 2p"], [19.6, 37.1, 4, "67% N 2p, 30% H 1s"], [24.6, 14.4, 6, "85% Cl 3s"], [30.8, 49.9, 2, "61% N 2s, 32% H 1s"], [394.9, 601.3, 2, "100% N 1s", "DFT's"]], "BEB_cross_section_Å²": {"12 eV": 0.189, "15 eV": 2.49, "20 eV": 6.34, "30 eV": 11.6, "50 eV": 15.5, "70 eV": 16.1, "100 eV": 15.3, "200 eV": 11.8, "500 eV": 6.7, "1000 eV": 4.01}, "its_peak": {"eV": 68, "Å²": 16.1}, "BEB_rate_coefficient_for_Maxwellian_electrons_m³_per_s": {"kT = 2 eV": 3.1e-16, "kT = 3 eV": 3.1e-15, "kT = 5 eV": 2.2e-14, "kT = 10 eV": 1.2e-13}, "agreement": "Its first level, at 11.22 eV, is 2% above ωB97M-V's vertical ionisation energy without its spin–orbit shift. Its peak is 10% above that on Hartree–Fock's levels, and its rate at kT = 3 eV is 24% above theirs."}, "in_ωB97M-V": {"dipole_moment_D": 6.11, "mean_polarisability_Å³": 11.2}, "atoms_in_ωB97X-D3(BJ)_Å": "Al 0.000 0.000 0.000; Cl 0.795 -0.395 -1.913; Cl -1.982 0.717 0.064; Cl 0.572 -1.316 1.544; N 1.016 1.644 0.504; H 0.740 1.968 1.428; H 0.841 2.393 -0.161; H 2.016 1.458 0.518", "run_times": ["ωB97X-D3(BJ) relaxations of a neutral species, with its vibrations, and its single points in four functionals and with spin–orbit coupling, and its ions at that structure, its Hartree–Fock orbitals and its dipole in small fields, in PySCF (8 atoms): 456 s on 4 vCPUs (AMD EPYC).", "ωB97X-D3(BJ) single points of a neutral and its cation, with the neutral's Hartree–Fock orbitals and G0W0 levels, in PySCF (8 atoms): 68 s on 4 vCPUs (Intel Xeon)."]}